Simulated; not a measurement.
{"formula": "ScCo2Ga3", "space_group": "Cmcm", "property": "magnetocrystalline anisotropy and orbital moments", "method": {"name": "r²SCAN with spin–orbit coupling, in the projected form, by second variation, summed by tetrahedra, without the spins' canting", "program": "dft", "known_error": "On 20 ferromagnetic metals in our tests, given their measured structures and orders, it had the measured easy direction for 16 and the anisotropy constant within a factor of two for 10, but another order can reverse its sign. r²SCAN has no unique form for spins that can tilt. On 60 random magnets with small cells, in the DFT code but with smearing, older PAW data and coarser k-meshes, the spin–orbit part in its multicollinear form, which we trust less, differed from the projected form's by a median of 21%, and had the other sign for 6."}, "notes": ["The anisotropy is for 0 K, and includes the dipolar energy. We haven't tested the orbital moments against measurements.", "The remaining notes are on the crystal's structure and ground state.", "r²SCAN puts the magnetic metals Cr, Fe and Co too low in energy beside many of their compounds, so one that has been made can seem unstable, most of all where that element is among its competing phases."], "caution": "The crystal's structure or ground state is in some doubt; see the notes after the results.", "structure": {"cell": {"a": 8.69, "b": 7.69, "c": 5.248}, "sites": [["Sc", "4c", 0, 0.1212, 0.25], ["Co", "8e", 0.2707, 0, 0], ["Ga", "4c", 0, 0.4971, 0.25], ["Ga", "8g", 0.1712, 0.773, 0.25]], "relaxed_in": "r²SCAN", "starting_structure": "a calculated one from the Alexandria database"}, "values": {"anisotropy_constant_MJ_per_m3": 0.051, "anisotropy_energy_meV_per_magnetic_atom": 0.014, "easy_axis": "a", "hard_axis": "c", "direction_is_clear_of_the_k_point_error": true, "orbital_moments_μB": {"spins along a": {"Co": 0.048}, "spins along b": {"Co": 0.035}}}, "ground_state": {"method": "r²SCAN", "program": "dft", "energy_above_hull_meV_per_atom": 75, "magnetic_order": "antiferromagnetic"}, "notes_on_the_results": {"notes": ["In the calculated order, spins are opposed in all of the Co–Co pairs at 2.62 Å. The real crystal's pattern can be another.", "Spin–orbit coupling is added to the collinear state by second variation. In r²SCAN the spin moments within atomic spheres are Co ±0.73 μB.", "The easiest direction is a. Spins along b cost 0.0140 meV per magnetic atom more, and along c, the hardest, 0.0236. The barrier between the first two is K = 0.051 MJ/m³, to within about 0.024 from the k-points and how they are summed.", "In meV per magnetic atom, the energy along b less that along a is made of +0.0139 from spin–orbit coupling in second variation with smearing, −0.0001 from removing the smearing and +0.0002 from the dipolar fields between the atoms (without a sample's shape). Half the change in each element's spin–orbit energy is Sc +0.0007, Co +0.0002, Ga +0.0143. That splits what two elements cause together equally between them, and would add up to the first part if second order were exact.", "Orbital moments are means over a site's atoms, projected on orthogonalised (Löwdin) atomic orbitals, in second variation, and positive where parallel to the atom's spin.", "The dipolar part is summed over the spin density of the run without spin–orbit coupling. It leaves out each atom's field on itself, taking an atom to be all the points that lie nearest to it.", "In its projected form, r²SCAN sees the spin density only along the direction that is being tested, so a tilt of the spins away from that direction has no exchange field. Symmetry lets the spins cant when they lie along some of these directions. The projected form leaves out the energy of that canting, which can exceed the whole anisotropy, and reverse its sign.", "The finest k-mesh has 6,750 points. The directions' energies are summed on it by tetrahedra, which have no smearing but converge more slowly with the k-mesh. The density, the spin and orbital moments and the elements' shares have a Gaussian smearing of 0.1 eV. The PAW data and the cutoff, of 561 eV, are the defaults of the DFT code.", "The remaining notes are on the crystal's structure and ground state.", "DFT often gives a metal weak moments that the real one lacks, so this one's may not be real."]}, "run_times": {"this_property": ["r²SCAN single point (12 atoms, 250 k-points, spin-polarised): 47 s on 8 vCPUs (Intel Xeon).", "NumPy and SciPy, dipolar sum over the spin density: 4 s on 8 vCPUs (Intel Xeon).", "r²SCAN single point with force-theorem magnetic anisotropy, continued from the converged state, 2 runs (12 atoms, 250 k-points, spin-polarised): 5.1 min (2,000-point k-mesh for the non-self-consistent bands) and 12 min (6,750-point k-mesh for the non-self-consistent bands) on 8 vCPUs (Intel Xeon).", "Together these used 2.4 vCPU-hours."]}}